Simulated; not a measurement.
{"material": "amorphous Al₇₈Si₂₂ oxide", "family": "silicate glasses and oxynitrides", "design": {"base": "Al", "second": "Si", "second_percent": 22, "third": null, "third_percent": 0, "fourth": null, "fourth_percent": 0, "nitrogen": 0}, "nominal_atomic_percent": {"Al": 29.89, "O": 61.69, "Si": 8.43}, "method": "One cell of this glass, which learned potentials quenched from the melt and DFT then relaxed. One cell's values scatter about the glass's. Springs kept the hot anions from pairing. So fast a quench leaves more disorder than a real glass has, and the composition may really crystallise or unmix. VASP then calculated the cells in r²SCAN+rVV10 at one k-point, without spin. A learned potential proposes how the ions follow a strain or a field, and directions in which it slides are pinned. That can leave one cell's modulus a fifth too high. The moduli are Voigt's averages, an upper bound. Neighbours are counted within 1.32 times the cation's usual distance to its three nearest anions, and their means are over the cations. The mean bond length averages each kind of bond's median. The formation energy is from the elements' crystals and molecules, with no correction. The electrons' responses are plain r²SCAN's. The spectrum is of independent electrons on a finer mesh, with the empty bands raised by HSE06's shift. Tauc's line is fitted where α is 30,000 to 200,000 per cm, and no gap is given where it ends well below the cells' lowest transitions. The index is at 633 nm, from ε∞ in a finite field, with that spectrum's dispersion.", "check_against_measurements": {"summary": "Against measurements on dense films and bulk glasses of oxides and oxynitrides, this method's mean error, and its root-mean-square error in a change, were: density 1% low and 5% (45 cases); Young's modulus 18% low and 21% (29 cases); index 1% high and 3% (34 cases); dielectric constant κ 3% low and 37% (76 cases); Tauc gap 13% low and 23% (31 cases, and 1 with no value). Over amorphous materials of all sorts, they were 1% high and 2% for 50 bond lengths, and 1% high and 13% for 53 coordination numbers. No formation energy or thermal conductivity was compared.", "properties": {"density": {"bar": "met", "least_change_taken_as_resolved": "12%"}, "Young's modulus": {"bar": "missed, with an error in a change of 21% (23% among films), against a bar of 11% and 64% for predicting no change", "least_change_taken_as_resolved": "26%"}, "refractive index": {"bar": "missed, with an error in a change of 4.1% among films, against a bar of 3.5% and 19% for predicting no change", "least_change_taken_as_resolved": "7%"}, "dielectric constant κ": {"bar": "missed, with an error in a change of 37% (45% among films), against a bar of 15% and 90% for predicting no change", "least_change_taken_as_resolved": "45%"}, "Tauc gap": {"bar": "missed, with an error in a change of 23%, against a bar of 9% and 39% for predicting no change", "least_change_taken_as_resolved": "26%"}, "mean bond length": {"bar": "missed, with an error in a change of 2.7% among films, against a bar of 2% and 22% for predicting no change", "least_change_taken_as_resolved": "4%"}, "mean coordination number": {"bar": "missed, with an error in a change of 13% (15% among films), against a bar of 10% and 69% for predicting no change", "least_change_taken_as_resolved": "17%"}}}, "atoms_in_the_cell": {"Al": 30, "O": 61, "Si": 8}, "density_g_per_cm3": 3.069, "mean_coordination": 4.447, "mean_bond_length_angstrom": 1.779, "formation_energy_ev_per_atom": -3.149, "static_dielectric_constant": 7.897, "refractive_index": 1.654, "tauc_gap_ev": 5.896, "electronic_dielectric_constant": 2.699, "hse06_gap_between_levels_at_gamma_ev": 5.513, "failures": ["It gave no elastic constants. They came out unstable, which this method's noise can cause."], "structure_from_the_learned_potential": {"cubic_cell_side_angstrom": 10.291, "positions_angstrom": {"Al": [[5.089, 1.938, 9.443], [8.231, 3.997, 7.428], [7.351, 10.107, 8.997], [1.893, 9.82, 7.535], [1.221, 3.783, 2.167], [0.219, 1.936, 0.112], [6.794, 6.317, 2.445], [9.674, 1.272, 7.534], [7.589, 2.776, 9.784], [4.37, 8.79, 9.155], [2.438, 1.291, 9.504], [2.924, 6.524, 7.418], [0.598, 7.008, 8.784], [9.555, 7.938, 3.673], [0.861, 6.977, 1.578], [5.145, 4.672, 4.747], [3.978, 0.303, 5.153], [6.306, 1.905, 6.236], [1.798, 9.701, 1.842], [8.612, 9.229, 6.085], [5.045, 9.127, 1.962], [2.576, 2.96, 4.309], [5.498, 9.093, 6.784], [10.246, 3.391, 5.037], [0.958, 0.291, 4.834], [6.545, 6.532, 6.826], [2.18, 4.642, 10.048], [8.113, 5.118, 4.477], [6.974, 5.667, 9.881], [2.093, 5.89, 4.188]], "O": [[8.815, 3.528, 3.796], [1.697, 6.236, 5.994], [3.653, 4.522, 0.584], [9.538, 2.932, 6.675], [1.564, 2.985, 9.822], [3.899, 2.396, 8.221], [7.085, 2.642, 7.611], [3.169, 10.061, 8.799], [3.527, 4.615, 4.13], [9.714, 7.78, 5.54], [4.881, 8.456, 0.437], [3.852, 5.021, 7.347], [7.1, 1.31, 4.821], [8.207, 0.098, 7.48], [7.737, 3.207, 1.245], [1.378, 8.182, 7.793], [7.449, 5.113, 6.22], [5.79, 3.499, 9.874], [5.273, 6.408, 5.43], [3.587, 10.252, 2.238], [3.184, 7.246, 3.967], [8.115, 4.45, 9.167], [6.244, 10.16, 2.68], [2.538, 3.056, 6.095], [10.088, 0.054, 6.116], [5.555, 7.58, 2.959], [0.699, 6.773, 3.348], [5.067, 2.834, 2.124], [8.319, 9.347, 4.267], [9.803, 6.218, 7.666], [0.918, 1.993, 4.512], [9.15, 1.892, 9.316], [1.205, 4.266, 3.864], [2.007, 8.155, 1.123], [2.48, 2.596, 2.381], [2.422, 10.199, 5.853], [10.061, 7.064, 10.282], [5.141, 0.584, 6.464], [5.153, 3.312, 5.937], [1.296, 0.615, 0.58], [6.326, 6.409, 8.503], [9.747, 5.156, 5.338], [1.224, 5.218, 1.177], [1.045, 0.941, 8.224], [4.799, 8.981, 5.038], [2.013, 5.96, 8.901], [6.634, 1.194, 9.796], [0.951, 9.65, 3.397], [8.428, 9.171, 9.938], [5.859, 9.416, 8.468], [9.546, 8.338, 1.949], [7.629, 6.9, 0.824], [8.238, 6.609, 3.508], [7.046, 8.203, 6.416], [6.008, 5.328, 1.155], [4.115, 7.896, 7.541], [10.163, 2.787, 1.66], [3.865, 1.622, 4.015], [3.864, 1.562, 0.379], [8.548, 1.107, 2.68], [6.492, 4.908, 3.673]], "Si": [[4.674, 7.512, 4.35], [8.675, 2.675, 2.39], [8.822, 7.979, 0.579], [3.789, 3.467, 6.98], [5.084, 4.005, 0.984], [3.845, 1.684, 2.171], [7.476, 0.312, 3.605], [0.051, 6.414, 6.171]]}}, "structure_relaxed_by_dft": {"cubic_cell_side_angstrom": 10.284, "positions_angstrom": {"Al": [[5.088, 1.923, 9.437], [8.228, 3.997, 7.426], [7.345, 10.099, 8.99], [1.882, 9.82, 7.532], [1.219, 3.779, 2.16], [0.226, 1.934, 0.095], [6.789, 6.315, 2.445], [9.665, 1.272, 7.526], [7.581, 2.775, 9.771], [4.358, 8.774, 9.151], [2.448, 1.299, 9.489], [2.921, 6.515, 7.414], [0.59, 7.008, 8.784], [9.542, 7.929, 3.674], [0.873, 6.969, 1.576], [5.141, 4.659, 4.74], [3.975, 0.303, 5.157], [6.302, 1.907, 6.235], [1.798, 9.702, 1.836], [8.605, 9.223, 6.084], [5.039, 9.114, 1.96], [2.568, 2.956, 4.306], [5.494, 9.087, 6.782], [10.237, 3.39, 5.031], [0.96, 0.291, 4.833], [6.541, 6.522, 6.817], [2.186, 4.647, 10.037], [8.107, 5.111, 4.468], [6.978, 5.673, 9.879], [2.088, 5.884, 4.182]], "O": [[8.809, 3.524, 3.79], [1.7, 6.229, 5.993], [3.659, 4.531, 0.58], [9.531, 2.932, 6.671], [1.573, 2.991, 9.817], [3.889, 2.385, 8.222], [7.079, 2.646, 7.61], [3.166, 10.053, 8.791], [3.522, 4.607, 4.133], [9.706, 7.777, 5.538], [4.868, 8.427, 0.44], [3.851, 5.013, 7.355], [7.096, 1.318, 4.814], [8.194, 0.1, 7.469], [7.717, 3.197, 1.242], [1.358, 8.186, 7.792], [7.446, 5.104, 6.211], [5.783, 3.489, 9.86], [5.269, 6.394, 5.429], [3.587, 10.24, 2.232], [3.182, 7.231, 3.955], [8.113, 4.451, 9.164], [6.242, 10.148, 2.672], [2.526, 3.056, 6.094], [10.084, 0.056, 6.116], [5.556, 7.578, 2.962], [0.695, 6.769, 3.34], [5.068, 2.831, 2.128], [8.314, 9.341, 4.269], [9.79, 6.213, 7.666], [0.915, 1.992, 4.508], [9.141, 1.896, 9.302], [1.202, 4.262, 3.859], [1.999, 8.159, 1.105], [2.477, 2.599, 2.38], [2.42, 10.197, 5.857], [10.055, 7.055, 0.007], [5.145, 0.585, 6.46], [5.146, 3.305, 5.934], [1.304, 0.623, 0.581], [6.329, 6.405, 8.496], [9.743, 5.153, 5.328], [1.235, 5.218, 1.178], [1.039, 0.949, 8.227], [4.788, 8.971, 5.043], [2.004, 5.958, 8.89], [6.634, 1.19, 9.795], [0.971, 9.644, 3.398], [8.433, 9.16, 9.915], [5.847, 9.41, 8.468], [9.527, 8.36, 1.958], [7.628, 6.899, 0.831], [8.233, 6.605, 3.507], [7.041, 8.195, 6.41], [6.019, 5.32, 1.153], [4.105, 7.884, 7.535], [10.155, 2.789, 1.644], [3.854, 1.615, 4.013], [3.865, 1.562, 0.383], [8.55, 1.102, 2.673], [6.485, 4.903, 3.667]], "Si": [[4.67, 7.503, 4.349], [8.671, 2.672, 2.378], [8.818, 7.981, 0.587], [3.784, 3.461, 6.98], [5.088, 4.001, 0.982], [3.841, 1.683, 2.17], [7.474, 0.313, 3.601], [0.05, 6.409, 6.169]]}}, "run_times": ["melt and quench on the learned potential PET-MAD-S 1.6, 6 runs (99 to 102 atoms): 2,827 to 8,168 s each on 4 vCPUs (AMD EPYC, Intel Xeon).", "r²SCAN+rVV10 relaxation in VASP, 6 runs (99 to 102 atoms): 148 to 324 s each on 16 vCPUs (AMD EPYC, Intel Xeon).", "r²SCAN response to a field in VASP, 4 runs (99 to 102 atoms): 338 to 561 s each on 16 vCPUs (Intel Xeon).", "r²SCAN+rVV10 force constants in VASP, 4 runs (99 to 102 atoms): 400 to 535 s each on 16 vCPUs (AMD EPYC, Intel Xeon).", "r²SCAN+rVV10 elastic constants in VASP, with no result: 936 s on 16 vCPUs (AMD EPYC).", "HSE06 levels in VASP, 4 runs (99 to 102 atoms): 76 to 144 s each on 16 vCPUs (AMD EPYC, Intel Xeon).", "r²SCAN optical spectrum in VASP, 4 runs (99 to 102 atoms): 220 to 470 s each on 16 vCPUs (AMD EPYC, Intel Xeon).", "r²SCAN+rVV10 elastic constants in VASP, 5 runs (99 to 102 atoms): 489 to 933 s each on 16 vCPUs (AMD EPYC, Intel Xeon)."]}